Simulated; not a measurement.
{"material": "rutile TiO₂ with 1 Al for Ti and 1 F for O in 8 formula units, in the lowest arrangement found, as a (001) film at +2% biaxial strain", "wanted": "its permittivity, soft modes and gap, as a capacitor's dielectric", "series": ["rutile TiO₂ with 1 Al for Ti in 8 formula units, made neutral, in the lowest arrangement found, as a (001) film at +2% biaxial strain: what makes it neutral changes", "rutile TiO₂ with 1 Al for Ti and 1 F for O in 8 formula units, in the lowest arrangement found, as a (hkl) film at +2% biaxial strain: the film's plane changes", "rutile TiO₂ with 1 Al for Ti and 1 F for O in 8 formula units, in the lowest arrangement found, as a (001) film under biaxial strain: the strain changes"], "method": "Plane-wave PAW DFT in VASP 6.6.1 (a patched build, r10), at 0 K and without spin, in a neutral periodic cell, Ti₇AlO₁₅F. It has a cutoff of 600 eV, mostly the GW potentials, a correction for Pulay stress, and 16 k-points, moved a quarter of a step off Γ. The learned potential PET-MAD relaxed all 5 distinct arrangements of the added and missing atoms, and the film keeps the stress-free cell's. It then searched for distortions from 33 shaken starts, and PBEsol relaxed its lowest 2 minima and went on from the lowest. The arrangements had two searches, of which the second and longer favoured symmetric ones, and replaced the first only if PBEsol put it 3 meV per formula unit lower. Each functional relaxed the atoms and the lattice itself, and went on downhill wherever a vibration at Γ was unstable, alone or with a strain, whose stiffness was taken from the learned potential. So only distortions with this cell's period were tried. The film is a bulk cell with no surfaces, which can stretch and shear out of its plane. Its strain is counted from the stress-free cell's lattice in the same functional, with the shear that its dopants' order gives it, and is positive in tension. Force constants are by central differences: along all 69 directions in PBEsol, and along the soft and polar ones (12 in r²SCAN+rVV10 and 13 in the LDA) in the others, with PBEsol's between the rest. Optical permittivities and Born charges are by perturbation theory, which VASP doesn't have for meta-GGAs. So each permittivity that is labelled r²SCAN+rVV10 has that functional's structure and forces, but PBEsol's optical part and Born charges on that structure. For fields of 1 MV/cm, the atoms are relaxed at fixed strain under the field's forces on their zero-field Born charges, with the symmetry that the field leaves. Gaps are on a finer mesh through Γ. A hybrid's is for the r²SCAN+rVV10 structure, as PBEsol's gap there plus the hybrid's change from it on a coarse mesh. The dielectric-dependent hybrid is PBE0 with its share of exact exchange set to 1 over PBEsol's mean optical permittivity there.", "definitions": "Permittivities are relative and at fixed strain, for one domain with classical ions at 0 K, and have no part from moving walls, hopping defects or carriers. a, b and c are the conventional axes of the ideal rutile structure, as this cell deforms them. Where it shears them, values along a, b and c are along the three perpendicular directions that lie nearest to them. A mean is a third of the trace. A numerical range is for every force constant being 0.1 eV/Å² stiffer or softer, and a permittivity is given as over a value where a direction that carries a dipole is too flat to resolve. The permittivity between two fields is the change in electric displacement over the change in field, each applied to the relaxed cell. An axis's soft mode is the lowest transverse vibration that gives at least a tenth of the ions' permittivity along it, or else the one that gives most. Where several give about a tenth, a slight change in the forces can change which that is. Even with no strain, a film's plane can split equal vibrations, and so their share. A negative frequency is an imaginary one. A polar distortion is one that allows a polarisation which the ions on their ideal sites wouldn't, and may be only a dopant's off-centring. Shifts are from the nearest ideal sites, less the anions' mean shift. Their polarisation has no part from the electrons, and includes that of the atoms that move around a dopant or vacancy, which isn't ferroelectricity. Space groups hold within 0.012 Å, and coordinations are Hoppe's effective ones. A cell's framework is the bonds of the cations on Ti's sites, up to 1.3 times each one's mean length. The cell counts as its phase while it keeps most of the ideal framework's bonds, gains few others, and keeps roughly its shape, so it may be tilted, distorted, or rebuilt around a dopant.", "known_errors": ["Against measurements, where the first method is judged by marks that were set beforehand. In these checks alone, a cell with any polar distortion counts as having a 1/ε of 0, since none of the measured crystals is ferroelectric.", "1/ε of rutile, anatase, SnO₂ and GeO₂ at room temperature, in r²SCAN+rVV10, PBEsol and the LDA: 7 values are off by a mean 27%, 31% and 21%, or with signs −23%, −31% and −19% (mark 20%). That misses.", "1/ε of rutile, titanates and BaZrO₃ under 50 K, in r²SCAN+rVV10, PBEsol and the LDA: 6 values are off by a mean 32%, 49% and 31%, or with signs −27%, −49% and −2.7% (mark 20%). That misses.", "1/ε between undoped oxides or their axes, in r²SCAN+rVV10, PBEsol and the LDA: 20 changes are off by 23%, 24% and 26% of their mean size (mark 50%); the sign is right in 20, 20 and 20 of 20 (mark 80%). That passes. Scored again afterwards, with each polar cell's own permittivity: 20 changes are off by 24%, 26% and 26% of their mean size; the sign is right in 20, 19 and 20 of 20.", "1/ε with doping or alloying, in rutile, perovskites and MgO, where Al in rutile has only a sign, in r²SCAN+rVV10, PBEsol and the LDA: 7 changes are off by 132%, 122% and 136% of their mean size (mark 50%); the sign is right in 8, 5 and 7 of 10 (mark 80%). That misses. Scored again afterwards, with each polar cell's own permittivity: 7 changes are off by 62%, 72% and 63% of their mean size; the sign is right in 8, 6 and 7 of 10.", "Anatase's soft mode under strain, with no measurement on strained rutile, in r²SCAN+rVV10, PBEsol and the LDA: 3 changes are off by 113%, 121% and 62% of their mean size (mark 50%); the sign is right in 3, 3 and 3 of 3 (mark 100%). That misses.", "SrTiO₃'s permittivity between ±1 MV/cm at room temperature, from a fit that is probably extrapolated, and which of two directions in rutile a field lowers more, in r²SCAN+rVV10, PBEsol and the LDA: 1 value is off by 39%, 54% and 17%, or with signs 39%, 54% and 17% (mark 30%); the sign is right in 1, 1 and 1 of 1 (mark 100%). That misses.", "Undoped oxides' soft modes at room temperature, in r²SCAN+rVV10, PBEsol and the LDA: 11 values are off by a mean 17%, 27% and 15%, or with signs −14%, −27% and −9% (mark 15%). That misses.", "Lattice constants from rutile to RuO₂, IrO₂ and SnO₂, in r²SCAN+rVV10, PBEsol and the LDA: 6 changes are off by 10%, 17% and 16% of their mean size (mark 20%); the sign is right in 6, 6 and 6 of 6 (mark 100%). That passes.", "Undoped oxides' lattice constants at room temperature, in r²SCAN+rVV10, PBEsol and the LDA: 12 values are off by a mean 0.2%, 0.3% and 1.2%, or with signs −0.2%, −0.3% and −1.2% (mark 0.5%). That passes.", "Undoped oxides' optical permittivity, which for the first method is PBEsol's on its structure, in r²SCAN+rVV10, PBEsol and the LDA: 7 values are off by a mean 15%, 16% and 15%, or with signs 15%, 16% and 15% (mark 10%). That misses.", "Undoped oxides' gaps, mostly optical ones, in HSE06, the dielectric-dependent hybrid, r²SCAN+rVV10, PBEsol and the LDA: 18 values are off by a mean 8%, 6%, 29%, 42% and 40%, or with signs −2.6%, 3.0%, −29%, −42% and −40% (mark 10%); 11 changes are off by 38%, 20%, 38%, 48% and 43% of their mean size (mark 50%); the sign is right in 10, 11, 10, 9 and 10 of 11 (mark 80%). That passes.", "Undoped rutile TiO₂ is much too soft here. Its permittivity in r²SCAN+rVV10 is about 270 along a and 440 along c, against a measured 90 and 167 at room temperature, and 115 and 251 at 4 K (Samara and Peercy). So it probably turns polar too readily with strain or dopants. In PBEsol even the stress-free crystal distorts, by its vibration at (½, ½, ¼), which the real one doesn't.", "A ferroelectric cell's permittivity is that of one frozen domain. So a dopant or strain that makes it more polar can lower it here, and yet raise it at room temperature, by bringing the Curie point nearer. No such permittivity has a check against measurements.", "A finer k-mesh moved a soft mode's force constant by up to 0.1 eV/Å² in rutile, anatase and SrTiO₃, which is about 3% of a permittivity of 100, and 30% of one of 1,000. Equivalent axes can differ by as much. Four cases were repeated whole on finer meshes, which moved their gaps by under 1%.", "In the first 63 repeats in Quantum ESPRESSO, with other potentials, PBEsol's 1/ε differed by a median 3%. Soft crystals differed more: KTaO₃'s permittivity was about 330 here and 2,500 there, and BaO's 109 and 75.", "A doped cell is one arrangement, and not an average over them. So the arrangement, and the cell's shape, can decide the sign of a change, and of a trend with the share.", "The learned potential slightly favours polar forms. Of the first 135 cells that were searched again from another seed, two ended lower, by 1 and 4 meV per formula unit. "], "doubts": ["Some of these results are doubtful; see the notes after them."], "static_permittivity_normal_to_the_film": {"r²SCAN+rVV10": 148, "PBEsol": 250, "LDA": 153}, "static_permittivity_along_a_b_c": {"r²SCAN+rVV10": [90.3, 90.3, 148], "PBEsol": [112, 112, 250], "LDA": [86.5, 86.5, 153]}, "mean_static_permittivity": {"r²SCAN+rVV10": 110, "PBEsol": 158, "LDA": 109}, "principal_static_permittivities": {"r²SCAN+rVV10": [74.4, 105, 149], "PBEsol": [79.4, 143, 251], "LDA": [75.3, 94.9, 156]}, "optical_permittivity_along_a_b_c": {"PBEsol on the r²SCAN+rVV10 structure": [6.06, 6.06, 7.32], "PBEsol": [6.0, 6.0, 7.28], "LDA": [6.16, 6.16, 7.4]}, "normal to the film": {"static_permittivity's_numerical_range": {"r²SCAN+rVV10": [141, 156], "PBEsol": [228, 277], "LDA": [146, 161]}, "permittivity_between_fields_of_±1_MV_per_cm": {"r²SCAN+rVV10": 133, "PBEsol": 172, "LDA": 134}, "polarisation_gained_in_each_field_uC_per_cm2": {"r²SCAN+rVV10": [10.21, 13.11], "PBEsol": [13.28, 16.92], "LDA": [11.28, 12.26]}, "energy_stored_in_each_field_J_per_cm3": {"r²SCAN+rVV10": [4.63, 6.3], "PBEsol": [5.49, 7.14], "LDA": [5.2, 5.77]}}, "soft_mode_along_a_b_c_per_cm": {"r²SCAN+rVV10": [86, 86, 100], "PBEsol": [78, 78, 76], "LDA": [94, 94, 111]}, "its_share_of_the_ions'_permittivity": {"r²SCAN+rVV10": [0.16, 0.16, 0.39], "PBEsol": [0.34, 0.34, 0.44], "LDA": [0.15, 0.15, 0.69]}, "the_cell's_lowest_and_highest_optical_vibration_per_cm": {"PBEsol": [18, 790]}, "gap_eV": {"r²SCAN+rVV10": 2.47, "PBEsol": 2.13, "LDA": 2.07, "HSE06": 3.69, "dielectric-dependent hybrid": 3.53}, "dielectric-dependent_hybrid's_share_of_exact_exchange": 0.154, "space_group": {"r²SCAN+rVV10": "Cm, whose arrangement is itself polar", "PBEsol": "Cm, whose arrangement is itself polar", "LDA": "Cm, whose arrangement is itself polar"}, "a_b_c_A": {"r²SCAN+rVV10": [4.662, 4.662, 2.909], "PBEsol": [4.674, 4.674, 2.901], "LDA": [4.628, 4.628, 2.88]}, "angles_deg": {"r²SCAN+rVV10": [90.0, 90.0, 89.1], "PBEsol": [89.9, 89.9, 89.0], "LDA": [89.9, 89.9, 89.2]}, "volume_per_formula_unit_A3": {"r²SCAN+rVV10": 31.62, "PBEsol": 31.69, "LDA": 30.84}, "mean_polar_shift_of_Ti_along_a_b_c_A": {"r²SCAN+rVV10": [-0.021, -0.021, -0.05], "PBEsol": [-0.025, -0.025, -0.054], "LDA": [-0.015, -0.015, -0.055]}, "polarisation_of_the_ions'_shifts_by_formal_charges_uC_per_cm2": {"r²SCAN+rVV10": 9.8, "PBEsol": 11.1, "LDA": 10.1}, "as_a_film": {"normal_along_a_b_c": [0.0, 0.0, 1.0], "mean_stress_in_the_plane_GPa": {"r²SCAN+rVV10": 6.2, "PBEsol": 5.6, "LDA": 6.5}, "energy_over_the_stress-free_cell_meV_per_formula_unit": {"r²SCAN+rVV10": 25.3, "PBEsol": 22.7, "LDA": 25.8}}, "what_explains_them_in_r²SCAN+rVV10": {"by_element": {"Al": {"mean_bond_A": 1.908, "shortest_bond_A": 1.875, "coordination": 5.9, "largest_shift_A": 0.02, "mean_PBEsol_born_charge_along_a_b_c_e": [3.56, 3.56, 3.89]}, "Ti": {"mean_bond_A": 1.946, "shortest_bond_A": 1.784, "coordination": 5.6, "largest_shift_A": 0.26, "mean_PBEsol_born_charge_along_a_b_c_e": [5.5, 5.5, 6.89]}, "O": {"largest_shift_A": 0.08, "mean_PBEsol_born_charge_along_a_b_c_e": [-2.7, -2.7, -3.36]}, "F": {"largest_shift_A": 0.1, "mean_PBEsol_born_charge_along_a_b_c_e": [-1.49, -1.49, -1.71]}}, "framework's_bonds": {"ideal": 48, "lost": 0, "new": 0}, "valence_edge": {"over_the_mean_potential_at_the_oxygen_cores_eV": 122.62, "elements'_shares": {"O": 0.94, "Ti": 0.05}}, "conduction_edge": {"over_the_mean_potential_at_the_oxygen_cores_eV": 125.09, "elements'_shares": {"Ti": 0.93, "O": 0.07}}}, "changes": {"from": "rutile TiO₂ with 1 Al for Ti and 1 F for O in 8 formula units, in the lowest arrangement found, as a (001) film at 0% biaxial strain", "1000 over the static permittivity normal to the film": {"r²SCAN+rVV10": -1.7, "PBEsol": -1.9, "LDA": -2.3, "methods_agree_on_the_sign": "yes"}, "1000 over the mean static permittivity": {"r²SCAN+rVV10": -2.0, "PBEsol": -2.6, "LDA": -1.3, "methods_agree_on_the_sign": "yes"}, "the permittivity between fields of ±1 MV/cm normal to the film": {"r²SCAN+rVV10": 22.0, "PBEsol": 28.0, "LDA": 26.0, "methods_agree_on_the_sign": "yes"}, "the gap, in eV": {"r²SCAN+rVV10": 0.04, "PBEsol": 0.06, "LDA": 0.03, "HSE06": 0.04, "dielectric-dependent hybrid": 0.08, "methods_agree_on_the_sign": "yes"}}, "r²SCAN+rVV10_structure": {"cell_A": [[4.697, 4.697, 0.004], [4.627, -4.627, 0.0], [-4.664, -0.037, -5.82]], "fractional_positions": {"Al": "0.3718 0.8723 0.7446", "Ti": "0.1158 0.6335 0.2671; 0.8912 0.3848 0.7696; 0.2361 0.2498 0.4996; 0.6225 0.1357 0.2714; 0.0388 0.9981 0.9962; 0.7259 0.7489 0.4978; 0.4945 0.4958 0.9915", "O": "0.3759 0.1765 0.7481; 0.3759 0.5715 0.7481; 0.0609 0.7524 0.5049; 0.4458 0.7530 0.5061; 0.1230 0.3161 0.2451; 0.1230 0.9290 0.2451; 0.1968 0.4989 0.9977; 0.8767 0.0702 0.7510; 0.8767 0.6808 0.7510; 0.5540 0.2486 0.4972; 0.9429 0.2486 0.4971; 0.6252 0.4279 0.2488; 0.3128 0.9954 0.9909; 0.6252 0.8209 0.2488; 0.8069 0.5001 0.0003", "F": "0.6816 0.9911 0.9821"}}, "notes_on_the_results": {"doubts": ["In r²SCAN+rVV10, PBEsol and the LDA the cell is polar, so its permittivity may be a frozen ferroelectric's, and far from that at room temperature."]}, "run_times": ["a search with the learned potential PET-MAD, 2 runs (24 atoms): 79 to 152 s each on 16 vCPUs (AMD EPYC).", "a search with the learned potential PET-MAD (24 atoms): 161 s on 32 vCPUs (AMD EPYC).", "PBEsol relaxation in VASP, 8 runs (24 atoms): 234 to 646 s each on 16 vCPUs (AMD EPYC).", "PBEsol forces on displaced atoms in VASP, 16 runs (24 atoms): 519 to 1,089 s each on 16 vCPUs (AMD EPYC, Intel Xeon).", "r²SCAN+rVV10 relaxation in VASP, 2 runs (24 atoms): 754 to 1,019 s each on 16 vCPUs (AMD EPYC).", "PBEsol permittivity and Born charges by perturbation theory in VASP, 3 runs (24 atoms): 864 to 1,388 s each on 16 vCPUs (AMD EPYC, Intel Xeon).", "r²SCAN+rVV10 forces on displaced atoms in VASP, 9 runs (24 atoms): 511 to 1,068 s each on 16 vCPUs (AMD EPYC, Intel Xeon).", "r²SCAN+rVV10 relaxation under constant forces in VASP, 3 runs (24 atoms): 945 to 1,611 s each on 16 vCPUs (AMD EPYC).", "r²SCAN+rVV10 levels on a fine mesh in VASP (24 atoms): 315 s on 16 vCPUs (AMD EPYC).", "PBEsol relaxation under constant forces in VASP, 2 runs (24 atoms): 466 to 541 s each on 16 vCPUs (AMD EPYC, Intel Xeon).", "PBEsol levels on a fine mesh in VASP, 3 runs (24 atoms): 188 to 286 s each on 16 vCPUs (AMD EPYC).", "LDA relaxation in VASP, 2 runs (24 atoms): 398 to 470 s each on 16 vCPUs (AMD EPYC).", "LDA forces on displaced atoms in VASP, 6 runs (24 atoms): 142 to 595 s each on 16 vCPUs (AMD EPYC, Intel Xeon).", "LDA permittivity and Born charges by perturbation theory in VASP (24 atoms): 1,064 s on 16 vCPUs (AMD EPYC).", "LDA relaxation under constant forces in VASP, 2 runs (24 atoms): 281 to 368 s each on 16 vCPUs (AMD EPYC, Intel Xeon).", "LDA levels on a fine mesh in VASP (24 atoms): 289 s on 16 vCPUs (AMD EPYC).", "HSE06 single point in VASP, 2 runs (24 atoms): 399 to 706 s each on 32 vCPUs (AMD EPYC, Intel Xeon).", "dielectric-dependent hybrid single point in VASP (24 atoms): 507 s on 32 vCPUs (AMD EPYC)."]}